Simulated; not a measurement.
{"formula": "WMo3S8", "space_group": "P-6m2", "property": "band gap's change with temperature", "method": {"name": "the non-adiabatic theory of Allen, Heine and Cardona, with r²SCAN's electrons and harmonic phonons from displaced atoms in a supercell", "program": "VASP 6.6.1, with our DFT code for the Born charges, the electronic permittivity and the expansion's effect on the gap; UPET 0.3.1 for the learned potentials; phonopy 4.13.0 to test the phonons; and our own scripts for the force constants, the longest polar waves, Fröhlich's estimate and the expansion", "known_error": "In our tests on tetrahedral group IV, III–V and II–VI semiconductors, 12 slopes near 300 K were typically 12% off measurement, mostly too gentle, and 15 zero-point shifts 40% off (most against the values in Miglio et al., arXiv:2011.12765), mostly too large in size, but other crystals may err far more: in LiH the method missed nearly all of the gap's measured fall from 0 to 300 K."}, "notes": ["Each shift, and each change of the cell, is from the static crystal, whose atoms are at rest. A band edge's shift is positive upward in energy. The edges' wave vectors are the ground state's, and a real or warm crystal may order its valleys otherwise. Excitons, spin–orbit coupling and the phonons' anharmonicity are left out.", "The thermal expansion is by the quasi-harmonic approximation to first order, in the learned potential PET-OMAD, on a structure that the potential relaxed and DFT didn't. Its strains are put on the cell that is given, and DFT gives their effect on the gap.", "That expansion may be far off, as the learned potential that gives it has no dispersion, which layers, chains and molecules need.", "The phonons were calculated in one supercell, of 108 atoms and with one wave vector for its electrons, and interpolated to a mesh of 24×24×4, with a correction for longer polar waves.", "With W, spin–orbit coupling can change an edge and its shift.", "The vibrations are calculated without rVV10, in the cell that was relaxed with it.", "In our tests on layered HfS₂ and MoSe₂, the gap's fall from 0 to 300 K at a fixed lattice was a fifth and a half of the measured one (PMC9502516 and PMC8978178), and the expansion made both misses larger.", "Fröhlich's binding, αħω, is what the field of the polar phonons alone would give a carrier at its band edge, and is only for comparison. Its mass is the square of the mean of √m over directions and over the edge's bands, a polar phonon's energy from the edge.", "A band edge's k is in the reciprocal vectors of the cell that is given."], "caution": "Some of these results are doubtful; see the notes after them.", "structure": {"cell": {"a": 3.172, "c": 24.897}, "sites": [["W", "1a", 0, 0, 0], ["Mo", "1b", 0, 0, 0.5], ["Mo", "2h", "1/3", "2/3", 0.2503], ["S", "2g", 0, 0, 0.1878], ["S", "2g", 0, 0, 0.3128], ["S", "2h", "1/3", "2/3", 0.0627], ["S", "2h", "1/3", "2/3", 0.4375]], "relaxed_in": "r²SCAN+rVV10", "starting_structure": "a calculated one from the Alexandria database"}, "values": {"slope_at_300_K_meV_per_K": null, "zero_point_shift_meV": null, "shift_at_300_K_meV": null, "change_from_0_to_300_K_meV": null, "band_gap_at_300_K_in_r²SCAN+rVV10_eV": null, "by_vibrations_at_a_fixed_lattice": {"slope_at_300_K_meV_per_K": -0.19, "zero_point_shift_meV": -44, "shift_at_300_K_meV": -76}, "valence_edge_at_a_fixed_lattice": {"at": "Γ", "slope_at_300_K_meV_per_K": -0.01, "zero_point_shift_meV": 1, "shift_at_300_K_meV": 0}, "conduction_edge_at_a_fixed_lattice": {"at": "a point near k = (0.18, 0.18, 0)", "slope_at_300_K_meV_per_K": -0.19, "zero_point_shift_meV": -42, "shift_at_300_K_meV": -76}, "frohlich_coupling": {"hole": 0.01, "electron": 0.0077}, "frohlich_binding_meV": {"hole": 0.5, "electron": 0.4}, "frohlich_mass_m_e": {"hole": 1.1, "electron": 0.69}, "mean_electronic_permittivity": 11.5, "mean_static_permittivity": 11.5, "mean_polar_phonon_meV": 49, "mean_phonon_meV": 36, "rms_displacement_along_one_axis_pm": {"S": {"0 K": 4.4, "300 K": 7.3}, "Mo": {"0 K": 3.1, "300 K": 6.3}, "W": {"0 K": 2.7, "300 K": 6.1}}}, "ground_state": {"method": "r²SCAN+rVV10", "program": "our DFT code", "energy_above_hull_meV_per_atom": 0, "band_gap_eV": 1.0, "band_gap_with_spin_orbit_eV": 0.98, "magnetic_order": "none"}, "notes_on_the_results": {"notes": ["The expansion changes the volume by +0.55% at 0 K and +1.18% at 300 K, by which temperature it has changed a by +0.24% and c by +0.70%.", "That would move the gap by +11 meV at 0 K and +30 meV at 300 K, with a slope of +0.082 meV/K.", "With that expansion the gap's shifts at 0 and 300 K would be −32 and −46 meV, with a slope of −0.104 meV/K. Those totals are too unsure to be among the values, and the shifts at a fixed lattice aren't those of a real crystal.", "Halving that mesh moves the shifts at 0 and 300 K by 3 and 0 meV, and the slope by 0.02 meV/K.", "Another valley lies close to the conduction edge, and may shift differently.", "In VASP's runs for the vibrations, the gap between the wave vectors of the ground state's edges is 1.03 eV before any shift.", "The modes that slide and bend the layers are therefore rough, and so is the slope, which they feed.", "The remaining notes are on the crystal's structure and ground state.", "The crystal's relaxation began in space group P3m1 with 12 atoms in the primitive cell, and ended within 0.03 Å of the higher symmetry of space group P-6m2.", "At its size, the gap in r²SCAN+rVV10 is typically 20 to 40% too narrow, by our tests, and can be under half the real one."]}, "run_times": {"this_property": ["Our DFT code, r²SCAN single point (12 atoms, 162 k-points): 9 s on 4 vCPUs (AMD EPYC).", "Our DFT code, r²SCAN DFPT permittivity and Born charges with their ground state (12 atoms, 162 k-points, further k-points of its own for the field's response): 25 s on 16 vCPUs (AMD EPYC).", "The learned potential PET-OMAD, relaxation, and quasi-harmonic phonons in supercells (12-atom unit cell): 3.3 min on 4 vCPUs (AMD EPYC).", "Our DFT code, r²SCAN+rVV10 single point, 4 runs (12 atoms, 288 k-points): 16 to 18 s each on 4 vCPUs (AMD EPYC), summing to 68 s.", "Our DFT code, r²SCAN+rVV10 single point with band energies, 8 runs (12 atoms): from 8 s (49 k-points, bands at 6 k-points) to 18 s (200 k-points, bands at 32 k-points) on 4 vCPUs (AMD EPYC), summing to 98 s."]}}